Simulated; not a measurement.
{"formula": "C6H6AgNO2", "space_group": "P2_1/c", "property": "electric field gradients and quadrupole couplings", "method": {"name": "r²SCAN+rVV10", "program": "dft", "known_error": "In our tests on 74 crystals, 83 quadrupole couplings of various elements lay typically 10% from the measured ones, and within 25% four times in five, though small ones can be far off."}, "notes": ["The gradients are for atoms at rest. Vzz is the tensor's principal value of largest size. A coupling is the size of eQVzz/h, for the isotope's tabulated quadrupole moment Q (Stone, IAEA, INDC(NDS)-0833, 2021). A site's number counts its element's sites in the structure's order.", "Our tests had no ²H, and no ¹⁴N in a molecule. Where water or a CH₃, NH₃ or NH₄ group turns, a measured coupling is an average, and can be far smaller.", "The remaining notes are on the crystal's structure and ground state.", "r²SCAN+rVV10 puts Cu's and Ag's filled d levels too high, so such a compound's gap is typically 0.6 to 1.1 eV too narrow, and can close."], "caution": "Some of these results are doubtful; see the notes after them.", "structure": {"cell": {"a": 3.662, "b": 13.389, "c": 12.683, "beta": 95.4}, "sites": [["Ag", "4e", 0.0741, 0.124, 0.4298], ["C", "4e", 0.1575, 0.7191, 0.3971], ["C", "4e", 0.2027, 0.6109, 0.3715], ["C", "4e", 0.2281, 0.606, 0.8578], ["C", "4e", 0.2718, 0.7052, 0.8271], ["C", "4e", 0.4217, 0.7225, 0.7275], ["C", "4e", 0.4842, 0.1325, 0.8356], ["O", "4e", -0.0153, 0.2392, 0.0194], ["O", "4e", 0.466, 0.6919, 0.1921], ["N", "4e", 0.1898, 0.523, 0.8815], ["H", "4e", 0.0447, 0.5919, 0.2968], ["H", "4e", 0.1123, 0.5663, 0.4361], ["H", "4e", 0.2625, 0.596, 0.6321], ["H", "4e", 0.3322, 0.1557, 0.9012], ["H", "4e", 0.3296, 0.0777, 0.7858], ["H", "4e", 0.487, 0.594, 0.36]], "relaxed_in": "r²SCAN+rVV10", "starting_structure": "a measured one from the Crystallography Open Database"}, "values": {"sites": {"Ag": {"Vzz_1e21_V_per_m2": -15.6, "asymmetry": 0.35}, "C1": {"Vzz_1e21_V_per_m2": 4.4, "asymmetry": 0.4}, "C2": {"Vzz_1e21_V_per_m2": 0.93, "asymmetry": 0.43}, "C3": {"Vzz_1e21_V_per_m2": -3.94, "asymmetry": 0.11}, "C4": {"Vzz_1e21_V_per_m2": 2.04, "asymmetry": 0.67}, "C5": {"Vzz_1e21_V_per_m2": 4.41, "asymmetry": 0.29}, "C6": {"Vzz_1e21_V_per_m2": -0.75, "asymmetry": 0.95}, "O1": {"Vzz_1e21_V_per_m2": -14.1, "asymmetry": 0.43, "isotope": "17O", "quadrupole_coupling_size_MHz": 8.7, "highest_NQR_line_MHz": 2.53}, "O2": {"Vzz_1e21_V_per_m2": -16.5, "asymmetry": 0.12, "isotope": "17O", "quadrupole_coupling_size_MHz": 10.2, "highest_NQR_line_MHz": 3.06}, "N": {"Vzz_1e21_V_per_m2": -4.47, "asymmetry": 0.94, "Vzz_axis": "towards a neighbouring C", "isotope": "14N", "quadrupole_coupling_size_MHz": 2.21, "highest_NQR_line_MHz": 2.18}, "H1": {"Vzz_1e21_V_per_m2": 2.75, "asymmetry": 0.03, "isotope": "2H", "quadrupole_coupling_size_MHz": 0.19, "highest_NQR_line_MHz": 0.144}, "H2": {"Vzz_1e21_V_per_m2": 2.83, "asymmetry": 0.02, "isotope": "2H", "quadrupole_coupling_size_MHz": 0.196, "highest_NQR_line_MHz": 0.148}, "H3": {"Vzz_1e21_V_per_m2": 2.81, "asymmetry": 0.04, "isotope": "2H", "quadrupole_coupling_size_MHz": 0.194, "highest_NQR_line_MHz": 0.148}, "H4": {"Vzz_1e21_V_per_m2": 2.71, "asymmetry": 0.03, "isotope": "2H", "quadrupole_coupling_size_MHz": 0.187, "highest_NQR_line_MHz": 0.142}, "H5": {"Vzz_1e21_V_per_m2": 2.78, "asymmetry": 0.04, "isotope": "2H", "quadrupole_coupling_size_MHz": 0.192, "highest_NQR_line_MHz": 0.146}, "H6": {"Vzz_1e21_V_per_m2": 2.86, "asymmetry": 0.04, "isotope": "2H", "quadrupole_coupling_size_MHz": 0.198, "highest_NQR_line_MHz": 0.151}}}, "ground_state": {"method": "r²SCAN+rVV10", "program": "dft", "energy_above_hull_meV_per_atom": 277, "magnetic_order": "none"}, "notes_on_the_results": {"notes": ["By Löwdin's projections, N's p orbital along the axis of Vzz holds 1.46 electrons, and the two across it 1.21 each on average. These counts move charge from anions to cations, so they compare only between sites with like neighbours, and to about 0.03 electron. In our tests such counts followed large changes of a gradient, but not always those of about 10%.", "Where the asymmetry is near 1, Vzz's sign and axis say little.", "The remaining notes are on the crystal's structure and ground state.", "Its volume ends 5% smaller than in the measured structure from which it began."]}, "run_times": {"this_property": ["r²SCAN+rVV10 single point with electric field gradients (64 atoms, 64 k-points): 25 s on 16 vCPUs (AMD EPYC).", "r²SCAN+rVV10 single point (64 atoms, 64 k-points): 39 s on 16 vCPUs (AMD EPYC).", "Together these used 17 vCPU-minutes."]}}